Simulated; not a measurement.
{"formula": "Ca6Al2N", "space_group": "I4/mmm", "property": "orbital make-up of the electronic states", "method": {"name": "r²SCAN, with Löwdin's projections of the states", "program": "our DFT code", "known_error": "In our tests on 61 crystals, our DFT code and VASP agreed within 0.05 eV on a centre and 1 point on a share nine times in ten, but another choice of orbitals often changes a share by 10 to 60% of itself, and typically moves a centre by 0.1 eV, or by 0.3 for an early metal's d and 0.7 for a metal's p."}, "notes": ["Our DFT code projects the states on free atoms' orbitals, made orthogonal by Löwdin's method, and our own script averages over energy, so counts and shares are approximate.", "A shell's centre is the mean energy of the middle 80% of its filled states, over all its element's atoms, and its marks are the means around their 10% and 90% points. Its count includes its share of the bonds, so a formally empty shell has one too.", "What a shell has below the lowest energy that is counted, as in the 2s bands of N, O and F, is left out, so its count can be short.", "Energies are from the Fermi level, and states are counted down to −12 eV. A shell may have gaps between its marks, so its centre is a mean and needn't be a level. Weight in a distant band can pull a mark far out, and the centre too.", "Densities of states are of both spins, and are converged to about 5%, except beside narrow peaks and in dips. Those at the Fermi level are averaged over about 0.1 eV, so beside a steep edge they take in its tail.", "The rest of the states lies in shells that aren't named, such as most elements' outer s, or in no orbital, as between the atoms. Most metals' empty p shells aren't projected on, so their neighbours' counts and shares take in part of that weight.", "The empty d shell of Ca is projected on for the shares, and not for the counts.", "The d shell of Ca is wide enough to take in part of the neighbours' states, so its weight at the Fermi level can be too high.", "The remaining notes are on the crystal's structure and ground state.", "r²SCAN can give a metal moments that are too large, or that the real one lacks, and can choose the wrong order."], "values": {"filled_shells": {"Al 3p": {"electrons_per_atom": 3.4, "centre_eV": -0.87, "lower_mark_eV": -2.1, "upper_mark_eV": -0.2}, "N 2p": {"electrons_per_atom": 4.9, "centre_eV": -2.75, "lower_mark_eV": -3.0, "upper_mark_eV": -1.6}}, "states_at_the_fermi_level_per_eV_per_atom": 0.69, "mean_states_per_eV_per_atom_in_ranges_from_the_fermi_level": {"−1.5 to 0 eV": 0.65, "−0.3 to 0 eV": 0.69, "0 to 0.3 eV": 0.59, "0 to 1.5 eV": 0.39}, "shares_at_the_fermi_level_percent": {"Al 3p": 50, "Ca 3d": 44, "the rest": 6}, "states_at_the_fermi_level_per_eV_per_atom_of_its_element": {"Ca 3d": 0.45, "Al 3p": 1.53, "N 2p": 0.02}}, "structure": {"cell": {"a": 6.997, "c": 10.059}, "sites": [["Ca", "4e", 0, 0, 0.2364], ["Ca", "8h", 0.2389, 0.2389, 0], ["Al", "4d", 0, 0.5, 0.25], ["N", "2a", 0, 0, 0]], "relaxed_in": "r²SCAN", "starting_structure": "a calculated one from the Alexandria database"}, "ground_state": {"method": "r²SCAN", "program": "our DFT code", "energy_above_hull_meV_per_atom": 6, "magnetic_order": "ferromagnetic", "kind_of_order_is_decided_in_this_method": false}, "notes_on_the_results": {"notes": ["Within 1.5 eV of the Fermi level the density of states, per eV and atom and averaged over about 0.1 eV, is highest (0.92) at the upper end of that range. Within 1.5 eV of the Fermi level it is lowest (0.14) at +0.55 eV."]}, "run_times": {"this_property": ["Our DFT code, r²SCAN single point with density of states, 2 runs (9 atoms, 7×7×7 k-mesh, 13×13×13 k-mesh for the density of states, spin-polarised): 48 to 49 s each on 16 vCPUs (AMD EPYC).", "Of these, the runs added for the analysis of the shells (methods run: r²SCAN) used 13 vCPU-minutes.", "Of these, the runs added for the analysis of the Fermi level (methods run: r²SCAN) used 13 vCPU-minutes.", "A calculation may also rest on runs that weren't added for it."]}}